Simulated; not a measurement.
{"formula": "Pd3PtZn", "space_group": "C2/c", "property": "relaxed structure and formation energy", "method": {"name": "r²SCAN", "program": "dft", "known_error": "On alloys and other crystals with few anions or none in our tests, it missed measured formation enthalpies by 0.05 eV per atom and volumes by 1.5% on average. Its competing phases and elements may have used any of our builds. Put on one zero, their energies agreed within 0.13 meV per atom in nine of ten, but about one magnetic run in fifty ended in another state."}, "notes": ["A learned potential took the relaxation's first steps, and DFT finished it. No distortion of lower symmetry was looked for, except any that an order of spins or orbitals brings, so the crystal may be unstable against one.", "The values with spin–orbit coupling rest on a further run, with no atom moved. All the others leave it out.", "The hull is built from a list of measured and predicted phases of these elements, in the same method. Most of those were relaxed by a learned potential and then loosely by DFT, which in a few left the potential's cell as it was.", "In our tests the cohesive energies of 22 transition metals missed by 0.4 eV per atom on average, and a compound carries its elements' errors in proportion.", "The states at the Fermi level are averaged over about 0.1 eV.", "A label such as Pd1 counts that element's sites, in the structure's order.", "The formation energy is relative to fcc Pd (ferromagnetic in r²SCAN, unlike the real metal; the moments lower that metal by about 10 meV per Pd atom), fcc Pt and hcp Zn.", "Our list of phases has no other structure of this formula, so none was compared."], "caution": "Some of these results are doubtful; see the notes after them.", "values": {"formation_energy_eV_per_atom": -0.285, "energy_above_hull_meV_per_atom": 21, "cohesive_energy_eV_per_atom": 4.18, "band_gap_eV": 0.0, "states_at_fermi_level_per_eV_per_atom": 1.15, "unenhanced_sommerfeld_coefficient_mJ_per_K2_per_mol_of_atoms": 2.71, "density_g_per_cm3": 13.12, "volume_Å3_per_atom": 14.68, "magnetic_order": "none", "kind_of_order_is_decided_in_this_method": false, "formation_energy_with_spin_orbit_eV_per_atom": -0.284, "band_gap_with_spin_orbit_eV": 0.0, "states_at_fermi_level_with_spin_orbit_per_eV_per_atom": 0.98, "dimensions_of_bonding": 3, "is_polar": false, "nearest_neighbours_Å": {"Pd–Zn": 2.72, "Pd–Pd": 2.73, "Pd–Pt": 2.73}, "neighbours": {"Pd1": "2 Zn at 2.72 Å, 7 Pd (1 at 2.73 and 6 at 2.76 Å) and 3 Pt (2 at 2.75 and 1 at 2.80 Å) [cuboctahedron]", "Pd2": "4 Pd (1 at 2.73, 1 at 2.75 and 2 at 2.76 Å), 4 Pt (2 at 2.73 and 2 at 2.74 Å) and 4 Zn (2 at 2.73 and 2 at 2.76 Å) [cuboctahedron]", "Pd3": "3 Zn (2 at 2.72 and 1 at 2.78 Å), 2 Pt at 2.73 Å and 7 Pd (1 at 2.75, 4 at 2.76 and 2 at 2.78 Å) [cuboctahedron]", "Pt": "9 Pd at 2.73 to 2.80 Å and 3 Zn at 2.76 Å [cuboctahedron]", "Zn": "9 Pd at 2.72 to 2.78 Å and 3 Pt at 2.76 Å [cuboctahedron]"}, "shortest_distances_of_other_pairs_Å": {"Pt–Pt": 3.88, "Zn–Zn": 3.93}, "lowest_mixture_of_other_formulas": [{"formula": "Pd6PtZn", "space_group": "Fm-3m", "share_of_atoms": 0.4, "formation_energy_eV_per_atom": -0.2, "structure_is_by_analogy": true}, {"formula": "Pd2Zn", "space_group": "Pnma", "share_of_atoms": 0.3, "formation_energy_eV_per_atom": -0.48, "structure_is_from": "the Materials Project"}, {"formula": "Pd2Pt3Zn", "space_group": "Fddd", "share_of_atoms": 0.3, "formation_energy_eV_per_atom": -0.274, "structure_is_by_analogy": true}], "energy_above_that_mixture_meV_per_atom": 21}, "structure": {"cell": {"a": 4.726, "b": 13.813, "c": 4.747, "beta": 108.65}, "sites": [["Pd", "4e", 0, 0.0512, 0.25], ["Pd", "4e", 0, 0.2485, 0.25], ["Pd", "4e", 0, 0.4477, 0.25], ["Pt", "4e", 0, 0.8487, 0.25], ["Zn", "4e", 0, 0.6489, 0.25]], "relaxed_in": "r²SCAN", "before_relaxation": {"source": "a calculated one from the Alexandria database", "space_group": "C2/c", "cell": {"a": 4.76, "b": 13.955, "c": 4.797, "beta": 108.36}, "sites": [["Pd", "4e", 0, 0.0513, 0.25], ["Pd", "4e", 0, 0.2488, 0.25], ["Pd", "4e", 0, 0.4475, 0.25], ["Pt", "4e", 0, 0.8492, 0.25], ["Zn", "4e", 0, 0.649, 0.25]]}}, "notes_on_the_results": {"notes": ["No state is clearly lower than this one, of those found from ten collinear starts. With the full k-points, and relaxed only where that promised a gain, this state lies 0.1 meV per Pd or Pt atom above parallel spins. That is so slight that the simpler state is shown by convention.", "Spin–orbit coupling's change in the states at the Fermi level is so large that it may come from a sharp peak in the density of states, and is then unreliable."]}, "run_times": {"relaxation_and_ground_state": ["The learned potential PET-MAD, first guess at the structure, which DFT may not use (10 atoms): 21 s on 4 vCPUs (AMD EPYC).", "r²SCAN single point, 2 runs (10 atoms): 19 s (60 k-points, spin-polarised) and 19 s (240 k-points, light settings) on 4 vCPUs (AMD EPYC).", "r²SCAN single point, 19 runs: from 10 s (10 atoms, 240 k-points, spin-polarised, light settings) to 67 s (20 atoms, 120 k-points, spin-polarised, light settings) on 16 vCPUs (AMD EPYC), summing to 7.5 min.", "r²SCAN relaxation, 2 runs (10 atoms, 280 k-points, spin-polarised, 4 steps): 25 s each on 16 vCPUs (AMD EPYC).", "r²SCAN single point with band energies (10 atoms, 336 k-points, bands at 474 k-points): 19 s on 16 vCPUs (AMD EPYC).", "r²SCAN single point with density of states (10 atoms, 160 k-points, 1,280-point k-mesh for the density of states): 13 s on 16 vCPUs (AMD EPYC).", "r²SCAN+SOC single point with density of states (10 atoms, 160 k-points, 1,280-point k-mesh for the density of states): 51 s on 16 vCPUs (AMD EPYC).", "Together these used 2.6 vCPU-hours."]}}